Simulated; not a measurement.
{"formula": "CaAg3Rh4O12", "space_group": "Im-3", "property": "orbital make-up of the electronic states", "method": {"name": "r²SCAN, with Löwdin's projections of the states", "program": "our DFT code", "known_error": "In our tests on 61 crystals, our DFT code and VASP agreed within 0.05 eV on a centre and 1 point on a share nine times in ten, but another choice of orbitals often changes a share by 10 to 60% of itself, and typically moves a centre by 0.1 eV, or by 0.3 for an early metal's d and 0.7 for a metal's p."}, "notes": ["Our DFT code projects the states on free atoms' orbitals, made orthogonal by Löwdin's method, and our own script averages over energy, so counts and shares are approximate.", "A shell's centre is the mean energy of the middle 80% of its filled states, over all its element's atoms, and its marks are the means around their 10% and 90% points. Its count includes its share of the bonds, so a formally empty shell has one too.", "What a shell has below the lowest energy that is counted, as in the 2s bands of N, O and F, is left out, so its count can be short.", "Energies are from the Fermi level, and states are counted down to −12 eV. A shell may have gaps between its marks, so its centre is a mean and needn't be a level. Weight in a distant band can pull a mark far out, and the centre too.", "Densities of states are of both spins, and are converged to about 5%, except beside narrow peaks and in dips. Those at the Fermi level are averaged over about 0.1 eV, so beside a steep edge they take in its tail.", "The rest of the states lies in shells that aren't named, such as most elements' outer s, or in no orbital, as between the atoms. Most metals' empty p shells aren't projected on, so their neighbours' counts and shares take in part of that weight.", "The empty d shell of Ca is projected on for the shares, and not for the counts.", "The d shell of Ca is wide enough to take in part of the neighbours' states, so its weight at the Fermi level can be too high.", "The remaining notes are on the crystal's structure and ground state.", "Without a U, r²SCAN can turn an insulating oxide or halide with moments into a metal.", "r²SCAN can give a metal moments that are too large, or that the real one lacks, and can choose the wrong order."], "caution": "The crystal's structure or ground state is in some doubt; see the notes after the results.", "structure": {"cell": {"a": 7.571}, "sites": [["Ag", "6b", 0, 0.5, 0.5], ["Ca", "2a", 0, 0, 0], ["Rh", "8c", 0.25, 0.25, 0.25], ["O", "24g", 0, 0.1748, 0.2959]], "relaxed_in": "r²SCAN", "starting_structure": "a calculated one from the Open Quantum Materials Database"}, "values": {"filled_shells": {"Ag 4d": {"electrons_per_atom": 9.2, "centre_eV": -4.63, "lower_mark_eV": -7.0, "upper_mark_eV": -2.4}, "Rh 4d": {"electrons_per_atom": 7.1, "centre_eV": -3.23, "lower_mark_eV": -7.0, "upper_mark_eV": -0.5}, "O 2p": {"electrons_per_atom": 4.9, "centre_eV": -4.32, "lower_mark_eV": -7.1, "upper_mark_eV": -1.2}}, "states_at_the_fermi_level_per_eV_per_atom": 0.29, "mean_states_per_eV_per_atom_in_ranges_from_the_fermi_level": {"−1.5 to 0 eV": 0.6, "−0.3 to 0 eV": 0.51, "0 to 0.3 eV": 0.16, "0 to 1.5 eV": 0.29}, "shares_at_the_fermi_level_percent": {"Rh 4d": 52, "O 2p": 39, "Ag 4d": 4, "the rest": 4}, "states_at_the_fermi_level_per_eV_per_atom_of_its_element": {"Ag 4d": 0.08, "Ca 3d": 0.003, "Rh 4d": 0.75, "O 2p": 0.19}}, "ground_state": {"method": "r²SCAN", "program": "our DFT code", "energy_above_hull_meV_per_atom": 24, "magnetic_order": "ferromagnetic", "kind_of_order_is_decided_in_this_method": false}, "notes_on_the_results": {"notes": ["Within 1.5 eV of the Fermi level the density of states, per eV and atom and averaged over about 0.1 eV, is highest (0.84) at −0.55 eV. It stays above half of that from −1.48 to −0.08 eV. Unaveraged, it is under 0.002, as in a gap or a very light band, from about +0.83 to +1.03 eV.", "The remaining notes are on the crystal's structure and ground state.", "The magnetic order is undecided, since the lowest states are too close to rank with confidence."]}, "run_times": {"this_property": ["Our DFT code, r²SCAN single point with density of states, 2 runs (20 atoms, 7×7×7 k-mesh, 12×12×12 k-mesh for the density of states, spin-polarised): 52 to 57 s each on 16 vCPUs (Intel Xeon).", "Of these, the runs added for the analysis of the shells (methods run: r²SCAN) used 15 vCPU-minutes.", "Of these, the runs added for the analysis of the Fermi level (methods run: r²SCAN) used 14 vCPU-minutes.", "A calculation may also rest on runs that weren't added for it."]}}